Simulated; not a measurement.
{"formula": "C4H8CdO6", "space_group": "P2_1/c", "property": "electric field gradients and quadrupole couplings", "method": {"name": "r²SCAN+rVV10", "program": "dft", "known_error": "In our tests on 74 crystals, 83 quadrupole couplings of various elements lay typically 10% from the measured ones, and within 25% four times in five, though small ones can be far off."}, "notes": ["The gradients are for atoms at rest. Vzz is the tensor's principal value of largest size. A coupling is the size of eQVzz/h, for the isotope's tabulated quadrupole moment Q (Stone, IAEA, INDC(NDS)-0833, 2021). A site's number counts its element's sites in the structure's order.", "Our tests had no ²H. Where water or a CH₃, NH₃ or NH₄ group turns, a measured coupling is an average, and can be far smaller.", "The remaining notes are on the crystal's structure and ground state.", "The gap in r²SCAN+rVV10 is typically 20 to 30% too narrow, by our tests."], "caution": "Some of these results are doubtful; see the notes after them.", "values": {"sites": {"Cd": {"Vzz_1e21_V_per_m2": 7.83, "asymmetry": 0.65}, "H1": {"Vzz_1e21_V_per_m2": 3.9, "asymmetry": 0.1, "isotope": "2H", "quadrupole_coupling_size_MHz": 0.27, "highest_NQR_line_MHz": 0.209}, "H2": {"Vzz_1e21_V_per_m2": 3.24, "asymmetry": 0.12, "isotope": "2H", "quadrupole_coupling_size_MHz": 0.224, "highest_NQR_line_MHz": 0.175}, "H3": {"Vzz_1e21_V_per_m2": 2.7, "asymmetry": 0.04, "isotope": "2H", "quadrupole_coupling_size_MHz": 0.187, "highest_NQR_line_MHz": 0.142}, "H4": {"Vzz_1e21_V_per_m2": 3.37, "asymmetry": 0.1, "isotope": "2H", "quadrupole_coupling_size_MHz": 0.233, "highest_NQR_line_MHz": 0.181}, "H5": {"Vzz_1e21_V_per_m2": 2.74, "asymmetry": 0.04, "isotope": "2H", "quadrupole_coupling_size_MHz": 0.189, "highest_NQR_line_MHz": 0.144}, "H6": {"Vzz_1e21_V_per_m2": 2.84, "asymmetry": 0.13, "isotope": "2H", "quadrupole_coupling_size_MHz": 0.196, "highest_NQR_line_MHz": 0.153}, "H7": {"Vzz_1e21_V_per_m2": 2.7, "asymmetry": 0.05, "isotope": "2H", "quadrupole_coupling_size_MHz": 0.187, "highest_NQR_line_MHz": 0.142}, "H8": {"Vzz_1e21_V_per_m2": 2.77, "asymmetry": 0.03, "isotope": "2H", "quadrupole_coupling_size_MHz": 0.191, "highest_NQR_line_MHz": 0.145}, "C1": {"Vzz_1e21_V_per_m2": 4.09, "asymmetry": 0.44}, "C2": {"Vzz_1e21_V_per_m2": 0.69, "asymmetry": 0.57}, "C3": {"Vzz_1e21_V_per_m2": 0.77, "asymmetry": 0.7}, "C4": {"Vzz_1e21_V_per_m2": 4.14, "asymmetry": 0.42}, "O1": {"Vzz_1e21_V_per_m2": -12.1, "asymmetry": 0.48, "Vzz_axis": "at 88° to its shortest bond (to C)", "isotope": "17O", "quadrupole_coupling_size_MHz": 7.5, "highest_NQR_line_MHz": 2.16}, "O2": {"Vzz_1e21_V_per_m2": -13.2, "asymmetry": 0.86, "Vzz_axis": "at 85° to the line to its nearest atom, an H", "isotope": "17O", "quadrupole_coupling_size_MHz": 8.15, "highest_NQR_line_MHz": 2.2}, "O3": {"Vzz_1e21_V_per_m2": 10.6, "asymmetry": 0.81, "Vzz_axis": "towards a neighbouring C", "isotope": "17O", "quadrupole_coupling_size_MHz": 6.55, "highest_NQR_line_MHz": 1.79}, "O4": {"Vzz_1e21_V_per_m2": -10.6, "asymmetry": 0.91, "Vzz_axis": "at 84° to the line to its nearest atom, an H", "isotope": "17O", "quadrupole_coupling_size_MHz": 6.55, "highest_NQR_line_MHz": 1.76}, "O5": {"Vzz_1e21_V_per_m2": -10.2, "asymmetry": 0.91, "Vzz_axis": "at 85° to its shortest bond (to C)", "isotope": "17O", "quadrupole_coupling_size_MHz": 6.31, "highest_NQR_line_MHz": 1.69}, "O6": {"Vzz_1e21_V_per_m2": -10.0, "asymmetry": 0.85, "Vzz_axis": "at 88° to its shortest bond (to C)", "isotope": "17O", "quadrupole_coupling_size_MHz": 6.19, "highest_NQR_line_MHz": 1.68}}}, "structure": {"cell": {"a": 7.572, "b": 12.256, "c": 7.812, "beta": 91.34}, "sites": [["Cd", "4e", 0.1746, 0.0907, 0.0783], ["H", "4e", 0.0377, 0.0052, 0.6751], ["H", "4e", 0.0209, 0.1078, 0.4009], ["H", "4e", 0.2406, 0.6239, 0.2318], ["H", "4e", 0.2957, 0.1635, 0.7611], ["H", "4e", 0.3169, 0.6753, 0.7585], ["H", "4e", 0.3652, 0.0444, 0.7913], ["H", "4e", 0.347, 0.6174, 0.037], ["H", "4e", 0.4165, 0.6795, 0.5615], ["C", "4e", 0.1375, 0.691, 0.5516], ["C", "4e", 0.3132, 0.7183, 0.6355], ["C", "4e", 0.3465, 0.661, 0.1595], ["C", "4e", 0.4838, 0.1338, 0.2459], ["O", "4e", 0.0211, 0.7391, 0.0195], ["O", "4e", 0.0635, 0.0428, 0.3404], ["O", "4e", 0.1124, 0.5907, 0.5135], ["O", "4e", 0.2572, 0.0905, 0.7963], ["O", "4e", 0.3708, 0.2073, 0.21], ["O", "4e", 0.4581, 0.0363, 0.1995]], "relaxed_in": "r²SCAN+rVV10", "starting_structure": "a measured one from the Crystallography Open Database"}, "ground_state": {"method": "r²SCAN+rVV10", "program": "dft", "energy_above_hull_meV_per_atom": 73, "magnetic_order": "none"}, "notes_on_the_results": {"notes": ["By Löwdin's projections, O1's p orbital along the axis of Vzz holds 1.82 electrons, and the two across it 1.51 each on average; O2's p orbital along the axis of Vzz holds 1.93 electrons, and the two across it 1.59 each on average; O4's p orbital along the axis of Vzz holds 1.91 electrons, and the two across it 1.60 each on average. These counts move charge from anions to cations, so they compare only between sites with like neighbours, and to about 0.03 electron. In our tests such counts followed large changes of a gradient, but not always those of about 10%.", "Where the asymmetry is near 1, Vzz's sign and axis say little."]}, "run_times": {"this_property": ["r²SCAN+rVV10 single point with electric field gradients (76 atoms, 60 k-points): 29 s on 16 vCPUs (AMD EPYC).", "r²SCAN+rVV10 single point (76 atoms, 60 k-points): 41 s on 16 vCPUs (AMD EPYC).", "Together these used 19 vCPU-minutes."]}}